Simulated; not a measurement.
{"formula": "CuI", "space_group": "F-43m", "property": "a first look at the mean thermal expansion and, from orthorhombic up, each axis's", "method": {"name": "quasi-harmonic phonons in a learned potential, starting from the crystal as relaxed in r²SCAN+rVV10", "program": "the learned potential PET-OMAD", "settings": {"potential": "PET-OMAD"}, "run_in": "PET-OMAD", "by_quantity": ["bulk modulus: PET-OMAD, Reuss's bound at 300 K, on a structure that the potential relaxed and DFT didn't", "Grüneisen parameter, linear thermal expansion: PET-OMAD, quasi-harmonic to first order, on a structure that the potential relaxed and DFT didn't, at 300 K", "heat capacity: PET-OMAD, quasi-harmonic to first order, at constant pressure, on a structure that the potential relaxed and DFT didn't, at 300 K", "mean linear thermal expansion: PET-OMAD, quasi-harmonic to first order, on a structure that the potential relaxed and DFT didn't"], "in_general": "The potential, not DFT, relaxes the crystal, whose phonons are calculated with it pulled and pushed. Grüneisen's relation gives the expansion, at the volume of 0 K. A potential's phonons can change erratically with strain. Which axis expands most is often wrong. The potential gives the forces and stresses. Our own scripts relax the crystal and take its compliance and force constants by finite differences, phonopy interpolates those, and the scripts sum over the modes.", "caveats": ["This first-order formula was chosen here over the full quasi-harmonic one because it matched measured expansions better, and this crystal may have been among those compared."]}, "structure": {"cell": {"a": 5.981}, "sites": [["Cu", "4a", 0, 0, 0], ["I", "4c", 0.25, 0.25, 0.25]], "relaxed_in": "r²SCAN+rVV10", "starting_structure": "a measured one from the Crystallography Open Database"}, "values": {"mean_linear_thermal_expansion_at_300_K_by_a_learned_potential_in_10⁻⁶/K": 12.5, "mean_linear_thermal_expansion_from_300_to_1000_K_by_a_learned_potential_in_10⁻⁶/K": 13.0, "mean_Grüneisen_parameter_at_300_K_by_a_learned_potential": 1.17, "thermal_pressure_coefficient_at_300_K_by_a_learned_potential_in_MPa/K": 1.78, "Reuss_bulk_modulus_at_300_K_by_a_learned_potential_in_GPa": "45.8 (and 48.6 at 0 K without vibrations)", "heat_capacity_at_constant_pressure_at_300_K_by_a_learned_potential_in_J/(K·mol_of_atoms)": 24.6, "thermal_expansion_along_a_at_300_K_by_a_learned_potential_in_10⁻⁶/K": 12.5, "thermal_expansion_along_b_at_300_K_by_a_learned_potential_in_10⁻⁶/K": 12.5, "thermal_expansion_along_c_at_300_K_by_a_learned_potential_in_10⁻⁶/K": 12.5}, "notes_on_the_results": {"notes": ["Thermal expansion, quasi-harmonic to first order, in the learned potential PET-OMAD, which learned PBEsol. The potential itself relaxed the crystal, to 26.42 Å³ per atom, and every value here is for that structure, which DFT didn't relax. The phonons are on a dense mesh, with the crystal pulled and pushed a little. It leaves out electrons, spins, defects, melting and other changes of phase, and any anharmonicity beyond the modes' shift with strain.", "At 300 K the mean linear coefficient is 12.5 × 10⁻⁶/K. The mean coefficient is 8.3 at 100 K, 11.7 at 200 K, 12.8 at 400 K, 12.9 at 500 K, 13.0 at 700 K, 13.1 at 1000 K and 13.1 at 1300 K, and averages 13.0 from 300 to 1000 K. The modes and the stiffness are kept as at 0 K, so a real crystal's coefficient usually rises further when hot.", "At 300 K the coefficient is the mean Grüneisen parameter, 1.17, times the heat capacity, 1.52 J/(K cm³), over three times the bulk modulus, 47.5 GPa by Reuss's bound, all at the volume that zero-point motion gives at 0 K. The first two multiply to the thermal pressure coefficient, by which the pressure rises at fixed volume: 1.78 MPa/K.", "The lowest third of the modes, at 46 cm⁻¹ on average and with 55% of their kinetic energy on I, have a Grüneisen parameter of −1.12, and add −4.1 × 10⁻⁶/K to the mean coefficient. For the middle third (123 cm⁻¹, 52% on Cu) those are 1.97 and 7.0, and for the highest (153 cm⁻¹, 53% on Cu) 2.75 and 9.6.", "Modes with a negative Grüneisen parameter, which stiffen as the crystal swells, take 4.2 × 10⁻⁶/K from the mean coefficient, which is 25% of what the rest adds. They lie at 45 cm⁻¹ on average, with 56% of their kinetic energy on I.", "Zero-point motion changes the static crystal's volume by +0.49%, and warming to 300 K by a further +0.75%. That takes the bulk modulus from the static crystal's 48.6 GPa to 45.8. The heat capacity at 300 K is 24.3 J/(K·mol of atoms) at constant volume, and 24.6 at constant pressure."]}, "run_times": {"this_calculation": ["The learned potential PET-OMAD, relaxation (2 atoms): 9 s on 4 vCPUs (AMD EPYC).", "The learned potential PET-OMAD, relaxation, and quasi-harmonic phonons in supercells (2-atom unit cell): 21 s on 4 vCPUs (AMD EPYC).", "Together these used 2.0 vCPU-minutes."]}}